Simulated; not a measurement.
{"material": "amorphous Ti₄₂N₃₆Zr₂₂", "family": "amorphous metals", "design": {"base": "Ti", "second": "N", "second_percent": 36, "third": "Zr", "third_percent": 22, "fourth": null, "fourth_percent": 0}, "nominal_atomic_percent": {"N": 36.0, "Ti": 42.0, "Zr": 22.0}, "method": "The learned potential PET-MAD-S 1.6 cooled 6 melts of about 100 atoms (starting temperature 3200 to 3800 K) at 220 to 750 K/ps, with its pressure corrected to DFT's, to 45% of their starting temperature, and then to 300 K in a few ps. r²SCAN then relaxed each glass's atoms and volume at 0 K. Where there is nitrogen, springs keep its atoms from pairing while a cell is hot, so a real melt might lose that nitrogen as gas. So fast a quench leaves more disorder than a real glass has, and the composition may really crystallise or unmix. VASP then calculated the cells in r²SCAN at one k-point, without spin. A cell counts as relaxed if no force is over 0.15 eV/Å. For the moduli, our DFT code relaxed the atoms of each cell further, to a tolerance of 0.01 eV/Å, in r²SCAN at one k-point, at VASP's volume and with spin treated as in VASP. In the cells that gave moduli, no atom moved by more than 0.04 Å. Our DFT code then relaxed the atoms again under each of six strains, at ±1%. A cell gives no moduli if an atom then moves by over 0.15 Å. The cells that stay elastic may be stiffer than the others. A standard error from two or three cells can be far too small. One k-point is coarse for a metal, so a finer mesh could move the moduli either way. The moduli are Voigt's averages, an upper bound. Neighbours are counted within the mean of their solid-angle shells (but within 0.4 Å of the sum of their covalent radii for a pair with N), and their means are over the atoms. The mean bond length averages each kind of bond's median. The formation energy is from the elements' crystals and molecules, whose runs had their own cutoff and k-meshes, with no correction.", "check_against_measurements": {"summary": "Against measurements on amorphous metals, this method's mean error, and its root-mean-square error in a change, were: density 3% high and 9% (31 cases); Young's modulus 9% low and 17% (58 cases, and 2 with no value). Over amorphous materials of all sorts, they were 1% high and 2% for 50 bond lengths, and 1% high and 13% for 53 coordination numbers. No formation energy or thermal conductivity was compared. Magnetisations were compared almost only for alloys rich in Fe, Co and Ni. The spins start parallel, so a dilute alloy can keep a moment here and really be no ferromagnet, as Co₄₅Y₅₅ did, with 0.12 T. Moduli for which DFT relaxed the atoms under strain, as here, weren't compared with measurements. In those that were, a learned potential proposed how the atoms shift, which relaxes them less fully, and so gives stiffer values. So this record's method is probably further below measured moduli, on average, than that comparison shows.", "properties": {"density": {"bar": "missed, with an error in a change of 9%, against a bar of 5.5% and 80% for predicting no change", "least_change_taken_as_resolved": "10%"}, "Young's modulus": {"bar": "unchecked", "least_change_taken_as_resolved": "22%"}}}, "density_g_per_cm3": {"mean": 5.423, "standard_error": 0.028, "cells": 4}, "youngs_modulus_gpa": {"mean": 164.591, "standard_error": 6.861, "cells": 3}, "mean_coordination": {"mean": 10.01, "standard_error": 0.039, "cells": 4}, "mean_bond_length_angstrom": {"mean": 2.662, "standard_error": 0.006, "cells": 4}, "formation_energy_ev_per_atom": {"mean": -1.16, "standard_error": 0.006, "cells": 4}, "reuss_lower_bound_on_youngs_modulus_gpa": 152.805, "neighbours": {"N": {"Ti": {"number": 3.632, "median_distance_angstrom": 2.09}, "Zr": {"number": 2.174, "median_distance_angstrom": 2.278}}, "Ti": {"N": {"number": 3.113, "median_distance_angstrom": 2.09}, "Ti": {"number": 5.881, "median_distance_angstrom": 2.921}, "Zr": {"number": 3.226, "median_distance_angstrom": 3.069}}, "Zr": {"N": {"number": 3.557, "median_distance_angstrom": 2.278}, "Ti": {"number": 6.159, "median_distance_angstrom": 3.069}, "Zr": {"number": 2.955, "median_distance_angstrom": 3.204}}}, "notes_on_the_results": {"remarks": ["4 of the 6 melts showed Bragg peaks at first, and ended amorphous only when cooled again, faster.", "2 of the 6 melts ended with crystallites or stacked layers, and are left out.", "Cell 4 gave no elastic constants. An atom moved by over 0.15 Å under a strain of 1%, which doesn't count as elastic."]}, "run_times": ["tight r²SCAN relaxation in our DFT code, 4 runs (100 atoms): 24 to 42 s each on 16 vCPUs (AMD EPYC, Intel Xeon).", "r²SCAN relaxations in our DFT code at a strain of each sign, 20 runs (100 atoms): 54 to 244 s each on 16 vCPUs (AMD EPYC, Intel Xeon)."]}